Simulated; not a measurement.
{"formula": "MgAl4S7", "space_group": "Pmn2_1", "property": "electronic permittivity and Born charges", "method": {"name": "HSE06 perturbation theory, with the ions held, on the structure from r²SCAN", "program": "dft", "known_error": "In our tests of HSE06 on 19 crystals without moments, the electronic permittivity was typically 2% from the measured one, and at worst 35% too low."}, "notes": ["The indices and the reflectance, at normal incidence, hold well below the gap and above the vibrations, and the polarisability is by Clausius and Mossotti's relation. A single permittivity is a mean over directions, and the single index and the reflectance follow from the mean electronic permittivity. The principal indices are listed lowest first, and the birefringence is their spread.", "Tensors have x along a and y in the plane of a and b, and a Born tensor is that of the atom at its site's listed position, with a row for each direction of the field. An element's sites are numbered in the structure's order.", "The structure's stability wasn't tested in HSE06.", "The remaining notes are on the crystal's structure and ground state.", "The gap in r²SCAN is typically 20 to 30% too narrow, by our tests."], "caution": "Some of these results are doubtful; see the notes after them.", "structure": {"cell": {"a": 15.02, "b": 6.208, "c": 6.127}, "sites": [["Mg", "2a", 0, 0.0545, 0], ["Al", "4b", 0.1195, 0.6416, 0.1253], ["Al", "4b", 0.2465, 0.8507, 0.637], ["S", "2a", 0, 0.7845, 0.2869], ["S", "4b", 0.1146, 0.7602, 0.7809], ["S", "4b", 0.1187, 0.2899, 0.2061], ["S", "4b", 0.2436, 0.8026, 0.2633]], "relaxed_in": "r²SCAN", "starting_structure": "a guess, made by putting other elements into another crystal's structure, and relaxing or resizing it with learned potentials"}, "values": {"electronic_permittivity": 4.03, "refractive_index": 2.01, "principal_refractive_indices": [1.981, 1.997, 2.045], "birefringence": 0.064, "reflectance_below_the_gap": 0.112, "electronic_polarisability_Å3_per_formula_unit": 34.3, "electronic_permittivity_tensor": [[4.18, 0, 0], [0, 3.99, 0], [0, 0, 3.92]], "born_charges_e": [{"site": "Mg", "mean": 2.2, "tensor": [[2.8, 0, 0], [0, 2.28, 0.47], [0, 0.46, 1.53]]}, {"site": "Al1", "mean": 2.49, "tensor": [[2.42, -0.3, -0.42], [0.16, 2.89, -0.29], [0.37, -0.07, 2.15]]}, {"site": "Al2", "mean": 2.55, "tensor": [[2.59, 0.24, 0.17], [-0.33, 2.2, 0.07], [-0.64, 0.31, 2.84]]}, {"site": "S1", "mean": -1.65, "tensor": [[-2.4, 0, 0], [0, -1.47, 0.01], [0, -0.03, -1.08]]}, {"site": "S2", "mean": -1.77, "tensor": [[-1.9, 0, 0.68], [-0.09, -1.36, 0.3], [0.67, 0.22, -2.05]]}, {"site": "S3", "mean": -1.79, "tensor": [[-1.97, 0.22, -0.1], [0.27, -2.34, -0.06], [-0.13, -0.04, -1.05]]}, {"site": "S4", "mean": -1.75, "tensor": [[-1.34, -0.49, -0.33], [-0.34, -1.79, 0.17], [-0.37, -0.03, -2.12]]}]}, "ground_state": {"method": "r²SCAN", "program": "dft", "energy_above_hull_meV_per_atom": 83, "magnetic_order": "none"}, "notes_on_the_results": {"notes": ["Those differ slightly, which adds to the error of any difference between the runs, and can by itself fail a check.", "The field's k-mesh was a little too coarse. So HSE06's response is corrected by two thirds of the change that r²SCAN shows from that mesh to a converged one, since HSE06's electronic permittivity changed by about that share in our tests. Uncorrected, the mean electronic permittivity is 4.00."]}, "run_times": {"this_property": ["HSE06 single point (24 atoms, 9 k-points): 11 s on 16 vCPUs (AMD EPYC).", "HSE06 DFPT permittivity and Born charges with their ground state (24 atoms, 9 k-points): 12 min on 32 vCPUs (Intel Xeon).", "r²SCAN DFPT permittivity and Born charges with their ground state (24 atoms, 9 k-points): 84 s on 16 vCPUs (Intel Xeon).", "r²SCAN DFPT permittivity and Born charges with their ground state (24 atoms, 18 k-points, further k-points of its own for the field's response): 41 s on 16 vCPUs (Intel Xeon).", "Together these used 7.1 vCPU-hours."]}}